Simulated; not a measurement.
{"formula": "BaNb2O3(AsO4)2", "space_group": "R-3m", "property": "spin–orbit splittings at the band edges", "method": {"name": "r²SCAN with spin–orbit coupling", "program": "dft", "known_error": "In our tests on 11 semiconductors with no atom heavier than tellurium, r²SCAN's split-off energies were typically 5% under the measured ones (in Carrier and Wei, arXiv:cond-mat/0403409), while its gaps are usually too narrow, and its spin splittings have had only one test against measurement (Sakano et al., arXiv:1205.3005)."}, "notes": ["The bands, and so the gap, were made self-consistent with spin–orbit coupling, with no atom moved.", "The crystal has an inversion, which with time reversal keeps every level twofold, so no band's spins are split.", "The remaining notes are on the crystal's structure and ground state.", "The gap in r²SCAN is typically 20 to 30% too narrow, by our tests."], "caution": "Some of these results are doubtful; see the notes after them.", "values": {"r²SCAN_gap_without_the_coupling_eV": 2.59, "r²SCAN_gap_with_the_coupling_eV": 2.56, "valence_top_at": "Γ", "conduction_bottom_at": "Γ", "valence_spin_splitting_meV": 0, "valence_spin_splitting_coefficient_α_eV_Å": 0, "conduction_spin_splitting_meV": 0, "conduction_spin_splitting_coefficient_α_eV_Å": 0}, "structure": {"cell": {"a": 5.463, "c": 28.889}, "sites": [["Ba", "3a", 0, 0, 0], ["Nb", "6c", 0, 0, 0.1304], ["As", "6c", 0, 0, 0.3977], ["O", "6c", 0, 0, 0.3406], ["O", "9d", 0.5, 0, 0.5], ["O", "18h", 0.1652, 0.8348, 0.0844]], "relaxed_in": "r²SCAN", "starting_structure": "a calculated one, made by putting other elements into a structure from the Materials Project or the Crystallography Open Database and relaxing it with the learned potential PET-OMat"}, "ground_state": {"method": "r²SCAN", "program": "dft", "energy_above_hull_meV_per_atom": 9, "magnetic_order": "none"}, "notes_on_the_results": {"notes": ["Without the coupling, the conduction edge at Γ has three levels within 295 meV. With it, the second pair of levels there lies 271 meV higher than the first, and the third 353 meV higher. The closest fit to one threefold level has a split-off energy of 113 meV. That doesn't count as a value, since unrelated levels can fit an energy so far under their spread by chance.", "Without the coupling, the valence edge isn't a threefold level that lies clear of the other bands, so it gets no split-off energy."]}, "run_times": {"this_property": ["r²SCAN+SOC single point with band energies (16 atoms, 49 k-points, with a search for the band edges over many further k-points): 16 s on 16 vCPUs (AMD EPYC)."]}}